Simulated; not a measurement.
{"formula": "RuSbTe", "space_group": "P2_1/c", "property": "effective masses", "method": {"name": "r²SCAN without spin–orbit coupling or phonons, as the bare bands' conductivity masses, averaged over each edge's carriers at 300 K", "program": "The DFT code and BoltzTraP2 26.3.1", "known_error": "We have no test on the edges of a gap that may lie between d levels, whose masses depend strongly on the functional."}, "notes": ["A carrier's mass is the harmonic mean over directions.", "The distance to the next band is the least at one k-point, among the states within 0.1 eV of the edge.", "Coordinates of k are in the reciprocal axes of the conventional cell."], "caution": "The crystal's structure or ground state is in some doubt; see the notes after the results.", "values": {"electron_mass_mₑ": 2.2, "electron_masses_by_direction_mₑ": {"at 7° from a": 1.8, "along b": 2.5, "at 7° from the normal to the ab plane": 2.6}, "electron_density_of_states_mass_mₑ": 2.4, "effective_density_of_conduction_states_at_300_K_per_cm3": 9.3e+19, "conduction_bottom_at": "Γ", "distance_to_the_next_conduction_band_eV": 0.43, "hole_mass_mₑ": 1.0, "hole_masses_by_direction_mₑ": {"at 5° from the normal to the bc plane": 0.81, "along b": 0.85, "at 5° from c": 1.8}, "hole_density_of_states_mass_mₑ": 1.6, "effective_density_of_valence_states_at_300_K_per_cm3": 5e+19, "valence_top_at": "near k = (0.56, 0, −0.23)", "distance_to_the_next_valence_band_eV": 0.23}, "structure": {"cell": {"a": 6.648, "b": 6.565, "c": 6.712, "beta": 113.97}, "sites": [["Ru", "4e", 0.2233, 0.0003, 0.2062], ["Sb", "4e", 0.3591, 0.1396, 0.618], ["Te", "4e", 0.1538, 0.635, 0.3201]], "relaxed_in": "r²SCAN", "starting_structure": "a calculated one from the Materials Project"}, "ground_state": {"method": "r²SCAN", "program": "dft", "energy_above_hull_meV_per_atom": 18, "magnetic_order": "none"}, "notes_on_the_results": {"notes": ["The remaining notes are on the crystal's structure and ground state.", "The crystal lies 18 meV per atom above another structure of this formula, one from our own calculations in space group P2_1/c too but with its atoms arranged differently.", "Without spin–orbit coupling, a narrow gap in r²SCAN of a compound of Sb, Te, Hg or Tl can be too wide as well as too narrow."]}, "run_times": {"this_property": ["r²SCAN single point with band energies, 5 runs (12 atoms, 96 k-points): from 11 s (bands at 65 k-points) to 22 s (bands at 320 k-points) on 16 vCPUs (AMD EPYC), summing to 93 s.", "r²SCAN single point with band energies, 2 runs (12 atoms, 96 k-points): 16 s (bands at 1 k-point) and 21 s (bands at 31 k-points) on 4 vCPUs (AMD EPYC).", "BoltzTraP2, band interpolation and Boltzmann transport (12 atoms, 8 bands, 604 irreducible k-points): 24 s on 4 vCPUs (Intel Xeon).", "Together these used 29 vCPU-minutes."]}}